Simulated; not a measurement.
{"material": "amorphous C₅₃Si₄₇ at 2.563 g/cm³", "family": "covalent amorphous films", "design": {"base": "Si", "second": "C", "second_percent": 53, "third": null, "third_percent": 0, "fourth": null, "fourth_percent": 0, "packing": 98}, "nominal_atomic_percent": {"C": 53.0, "Si": 47.0}, "method": "One cell of this glass, which learned potentials quenched from the melt and DFT then relaxed. One cell's values scatter about the glass's. Springs hindered gas molecules from forming while it was hot, and where there is Si they also hinder any O from bonding to C or H. The density is an input. So fast a quench leaves far more dangling bonds than a real film has, and the composition may really crystallise or unmix. VASP then calculated the cells in r²SCAN+rVV10 at one k-point, without spin. A cell counts as relaxed if no force is over 0.15 eV/Å. A learned potential proposes how the ions follow a strain or a field, and directions in which it slides are pinned. That can leave one cell's modulus a fifth too high. The moduli are Voigt's averages, an upper bound. Neighbours are counted within 0.4 Å of the sum of their covalent radii but not across four-membered rings, and their means are over the atoms other than hydrogen. The mean bond length averages each kind of bond's median, and leaves out bonds to hydrogen. The formation energy is from the elements' crystals and molecules, whose runs had their own cutoff and k-meshes, with no correction. The electrons' responses are plain r²SCAN's. The spectrum is of independent electrons on a finer mesh, with the empty bands raised by HSE06's shift. The index is at 633 nm, from ε∞ in a finite field, with that spectrum's dispersion. A defect's absorption can pull a cell's index below √ε∞.", "check_against_measurements": {"summary": "Against measurements on deposited films, at their measured densities, this method's mean error, and its root-mean-square error in a change, were: Young's modulus 15% high and 31% (9 cases, and 4 with no value); index 31% high and 76% (10 cases, and 7 with no value); dielectric constant κ 4% low and 23% (13 cases, and 1 with no value). Over amorphous materials of all sorts, they were 1% high and 2% for 50 bond lengths, and 1% high and 13% for 53 coordination numbers. The index did no better than predicting no change. No formation energy or thermal conductivity was compared.", "properties": {"Young's modulus": {"bar": "missed, with an error in a change of 31%, against a bar of 22% and 143% for predicting no change", "least_change_taken_as_resolved": "37%"}, "dielectric constant κ": {"bar": "missed, with an error in a change of 23%, against a bar of 15% and 40% for predicting no change", "least_change_taken_as_resolved": "27%"}, "mean bond length": {"bar": "missed, with an error in a change of 2.7% among films, against a bar of 2% and 22% for predicting no change", "least_change_taken_as_resolved": "4%"}, "mean coordination number": {"bar": "missed, with an error in a change of 13% (15% among films), against a bar of 10% and 69% for predicting no change", "least_change_taken_as_resolved": "17%"}}, "failed": {"refractive index": "an error in a change of 76%, against a bar of 3.5% and 18% for predicting no change"}}, "atoms_in_the_cell": {"C": 53, "Si": 47}, "density_g_per_cm3": 2.563, "youngs_modulus_gpa": 227.336, "mean_coordination": 3.82, "mean_bond_length_angstrom": 1.903, "formation_energy_ev_per_atom": 0.28, "pressure_gpa": -11.525, "bulk_modulus_gpa": 102.129, "shear_modulus_gpa": 100.68, "hse06_gap_between_levels_at_gamma_ev": 0.183, "failures": ["It gave no response to a field. Its gap in r²SCAN is under 0.25 eV, which is too narrow for a finite field."], "structure_from_the_learned_potential": {"cubic_cell_side_angstrom": 10.823, "positions_angstrom": {"C": [[9.224, 3.734, 2.138], [1.072, 4.349, 0.888], [7.549, 4.21, 10.439], [10.266, 6.221, 5.427], [1.858, 2.353, 9.76], [9.462, 1.276, 4.117], [4.555, 3.674, 10.307], [0.829, 1.748, 6.591], [3.371, 0.019, 0.474], [5.975, 1.291, 6.365], [9.823, 2.591, 9.331], [6.063, 9.604, 7.524], [0.893, 4.554, 7.765], [0.148, 9.772, 5.956], [2.22, 0.851, 3.956], [3.566, 6.106, 8.295], [9.454, 3.413, 6.194], [5.065, 6.064, 2.587], [6.872, 1.161, 9.456], [5.107, 7.336, 5.424], [9.162, 5.55, 8.397], [6.078, 3.309, 2.125], [7.975, 1.94, 4.112], [4.635, 3.921, 4.899], [0.301, 1.395, 1.398], [9.34, 7.243, 2.87], [5.194, 0.613, 3.345], [3.952, 1.229, 8.404], [10.576, 6.697, 2.598], [2.333, 6.617, 4.521], [3.107, 2.582, 1.982], [0.073, 5.166, 0.103], [10.17, 8.31, 8.15], [2.352, 6.895, 5.875], [8.082, 1.266, 1.104], [7.094, 7.102, 9.422], [8.953, 0.412, 7.223], [7.184, 5.145, 4.66], [4.825, 0.739, 0.513], [6.886, 9.811, 4.469], [4.18, 7.36, 8.089], [8.228, 9.419, 4.873], [3.69, 2.752, 7.661], [1.685, 8.206, 0.461], [8.33, 8.153, 5.587], [9.767, 8.064, 0.053], [5.968, 4.595, 7.527], [6.95, 9.172, 1.223], [0.696, 10.67, 9.366], [5.585, 6.166, 1.303], [0.938, 3.709, 3.898], [3.396, 10.025, 5.941], [4.026, 8.94, 2.851]], "Si": [[2.65, 3.456, 0.311], [9.012, 7.37, 9.231], [7.356, 5.248, 8.813], [5.689, 8.167, 8.739], [4.838, 1.876, 2.028], [7.137, 0.414, 7.735], [8.05, 3.541, 5.073], [4.092, 7.24, 3.712], [2.679, 2.888, 3.799], [3.116, 9.09, 1.107], [5.87, 9.682, 2.801], [5.936, 4.393, 0.59], [6.504, 0.835, 4.63], [2.011, 5.939, 7.407], [9.585, 0.496, 2.126], [7.793, 2.614, 2.357], [10.175, 8.003, 6.296], [0.192, 3.324, 2.136], [9.069, 4.716, 0.71], [5.123, 2.981, 6.454], [1.839, 2.868, 7.818], [0.691, 5.742, 4.042], [3.657, 8.092, 6.436], [9.856, 2.009, 7.461], [3.691, 10.504, 4.048], [2.051, 1.02, 1.999], [6.471, 8.603, 5.879], [8.855, 8.746, 1.6], [10.752, 2.568, 5.034], [9.444, 10.701, 5.38], [0.455, 8.966, 10.118], [4.667, 0.079, 7.055], [5.657, 5.51, 5.861], [5.085, 1.787, 9.811], [2.534, 0.629, 9.607], [10.092, 5.035, 6.828], [10.475, 4.494, 9.239], [0.282, 1.559, 10.285], [8.141, 2.335, 10.226], [0.326, 6.961, 0.826], [1.6, 0.109, 5.685], [6.717, 0.134, 0.369], [5.677, 4.519, 3.48], [6.102, 7.694, 0.244], [10.438, 10.115, 7.819], [4.399, 4.409, 8.603], [8.615, 6.587, 4.526]]}}, "structure_relaxed_by_dft": {"cubic_cell_side_angstrom": 10.823, "positions_angstrom": {"C": [[9.232, 3.736, 2.107], [1.128, 4.425, 0.922], [7.544, 4.184, 10.432], [10.272, 6.216, 5.428], [1.851, 2.376, 9.757], [9.47, 1.266, 4.11], [4.555, 3.686, 10.312], [0.831, 1.726, 6.575], [3.337, 0.044, 0.513], [5.981, 1.283, 6.374], [9.807, 2.581, 9.304], [6.065, 9.601, 7.535], [0.888, 4.525, 7.759], [0.147, 9.751, 5.967], [2.228, 0.87, 3.942], [3.542, 6.124, 8.307], [9.442, 3.403, 6.193], [5.055, 6.06, 2.573], [6.854, 1.151, 9.465], [5.104, 7.342, 5.422], [9.17, 5.549, 8.396], [6.087, 3.298, 2.122], [7.984, 1.935, 4.102], [4.604, 3.912, 4.906], [0.304, 1.428, 1.398], [9.35, 7.278, 2.884], [5.198, 0.622, 3.359], [3.946, 1.237, 8.406], [10.589, 6.715, 2.618], [2.352, 6.602, 4.485], [3.115, 2.606, 1.983], [0.092, 5.174, 0.083], [10.193, 8.318, 8.19], [2.375, 6.869, 5.855], [8.103, 1.255, 1.083], [7.111, 7.083, 9.456], [8.943, 0.411, 7.211], [7.163, 5.138, 4.662], [4.807, 0.739, 0.526], [6.885, 9.792, 4.459], [4.184, 7.366, 8.127], [8.235, 9.394, 4.879], [3.688, 2.728, 7.663], [1.696, 8.196, 0.409], [8.318, 8.137, 5.631], [9.779, 8.086, 0.066], [5.962, 4.606, 7.531], [6.957, 9.19, 1.229], [0.69, 10.679, 9.369], [5.594, 6.161, 1.301], [0.931, 3.71, 3.905], [3.389, 10.024, 5.93], [4.021, 8.955, 2.851]], "Si": [[2.657, 3.486, 0.31], [9.025, 7.351, 9.257], [7.369, 5.241, 8.823], [5.7, 8.172, 8.773], [4.836, 1.88, 2.038], [7.125, 0.414, 7.73], [8.024, 3.536, 5.082], [4.075, 7.253, 3.705], [2.68, 2.918, 3.805], [3.079, 9.099, 1.124], [5.868, 9.7, 2.803], [5.941, 4.375, 0.585], [6.519, 0.831, 4.634], [1.985, 5.939, 7.398], [9.614, 0.502, 2.123], [7.81, 2.609, 2.341], [10.174, 7.979, 6.316], [0.217, 3.35, 2.128], [9.061, 4.725, 0.682], [5.127, 2.975, 6.463], [1.831, 2.849, 7.8], [0.702, 5.736, 4.024], [3.663, 8.093, 6.442], [9.847, 2.007, 7.453], [3.693, 10.515, 4.047], [2.063, 1.049, 1.979], [6.463, 8.601, 5.892], [8.878, 8.754, 1.618], [10.752, 2.566, 5.039], [9.438, 10.693, 5.391], [0.436, 8.925, 10.038], [4.665, 0.072, 7.058], [5.636, 5.508, 5.866], [5.068, 1.793, 9.824], [2.521, 0.644, 9.614], [10.091, 5.024, 6.825], [10.483, 4.47, 9.233], [0.276, 1.577, 10.275], [8.146, 2.323, 10.22], [0.34, 6.944, 0.828], [1.593, 0.099, 5.674], [6.698, 0.133, 0.366], [5.68, 4.492, 3.489], [6.145, 7.711, 0.241], [10.443, 10.13, 7.819], [4.391, 4.416, 8.607], [8.609, 6.588, 4.524]]}}, "run_times": ["melt and quenches on learned NEPs in LAMMPS, and an anneal on PET-MAD-S 1.6, 6 runs (100 atoms): 4,568 to 5,388 s each on 4 vCPUs (AMD EPYC).", "r²SCAN+rVV10 relaxation in VASP, 6 runs (100 atoms): 405 to 756 s each on 16 vCPUs (AMD EPYC).", "a step, with no result, 4 runs: 46 to 3,781 s each on 16 vCPUs (AMD EPYC, Intel Xeon).", "r²SCAN+rVV10 elastic constants in VASP, 6 runs (100 atoms): 472 to 1,741 s each on 16 vCPUs (AMD EPYC, Intel Xeon).", "HSE06 levels in VASP, 4 runs (100 atoms): 75 to 651 s each on 16 vCPUs (AMD EPYC, Intel Xeon).", "r²SCAN optical spectrum in VASP, 4 runs (100 atoms): 345 to 485 s each on 16 vCPUs (AMD EPYC, Intel Xeon)."]}